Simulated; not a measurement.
{"formula": "K3NaZr2Te6", "space_group": "C2/m", "property": "spin–orbit splittings at the band edges", "method": {"name": "r²SCAN with spin–orbit coupling", "program": "dft", "known_error": "In our tests on 11 semiconductors with no atom heavier than tellurium, r²SCAN's split-off energies were typically 5% under the measured ones (in Carrier and Wei, arXiv:cond-mat/0403409), while its gaps are usually too narrow, and its spin splittings have had only one test against measurement (Sakano et al., arXiv:1205.3005)."}, "notes": ["The bands, and so the gap, were made self-consistent with spin–orbit coupling, with no atom moved.", "The crystal has an inversion, which with time reversal keeps every level twofold, so no band's spins are split.", "Coordinates of k are in the reciprocal axes of the conventional cell.", "The remaining notes are on the crystal's structure and ground state.", "Without spin–orbit coupling, a narrow gap in r²SCAN+rVV10 of a compound of Sb, Te, Hg or Tl can be too wide as well as too narrow.", "With spin–orbit coupling a gap in r²SCAN+rVV10 is usually too narrow, so it needn't be nearer the real one than the gap without."], "caution": "Some of these results are doubtful; see the notes after them.", "values": {"r²SCAN_gap_without_the_coupling_eV": 1.16, "r²SCAN_gap_with_the_coupling_eV": 0.91, "valence_top_at": "Γ", "conduction_bottom_at": "zone-boundary point k = (0, 1, 0)", "valence_spin_splitting_meV": 0, "valence_spin_splitting_coefficient_α_eV_Å": 0, "conduction_spin_splitting_meV": 0, "conduction_spin_splitting_coefficient_α_eV_Å": 0}, "structure": {"cell": {"a": 7.567, "b": 13.126, "c": 8.405, "beta": 107.47}, "sites": [["K", "2a", 0, 0, 0], ["K", "4g", 0, 0.3444, 0], ["Na", "2d", 0, 0.5, 0.5], ["Zr", "4h", 0, 0.169, 0.5], ["Te", "4i", 0.2093, 0, 0.7003], ["Te", "8j", 0.2511, 0.1795, 0.293]], "relaxed_in": "r²SCAN+rVV10", "starting_structure": "a calculated one from the Open Quantum Materials Database"}, "ground_state": {"method": "r²SCAN+rVV10", "program": "dft", "energy_above_hull_meV_per_atom": 0, "magnetic_order": "none"}, "notes_on_the_results": {"notes": ["Without the coupling, the valence edge at Γ has three levels within 412 meV. With it, the second pair of levels there lies 228 meV lower than the first, and the third 1.01 eV lower. The closest fit to one threefold level has a split-off energy of 829 meV. That doesn't count as a value, since levels so far apart may be unrelated, and fit by chance.", "Without the coupling, the conduction edge isn't a threefold level that lies clear of the other bands, so it gets no split-off energy."]}, "run_times": {"this_property": ["r²SCAN single point, 2 runs (12 atoms): 12 s (3×3×3 k-mesh) and 27 s (100 k-points) on 4 vCPUs (Intel Xeon).", "r²SCAN single point with band energies, 2 runs (12 atoms, 3×3×3 k-mesh): 10 s (bands at 53 k-points) and 13 s (bands at 77 k-points) on 16 vCPUs (Intel Xeon).", "r²SCAN single point with band energies (12 atoms, 3×3×3 k-mesh, bands at 17 k-points): 20 s on 4 vCPUs (Intel Xeon).", "r²SCAN+SOC single point with band energies (12 atoms, 3×3×3 k-mesh, with a search for the band edges over many further k-points): 16 s on 16 vCPUs (Intel Xeon).", "Together these used 14 vCPU-minutes."]}}